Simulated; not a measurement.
{"formula": "Li3GdSb2", "space_group": "P-3m1", "property": "effective masses", "method": {"name": "r²SCAN without spin–orbit coupling or phonons, as the bare bands' conductivity masses, averaged over each edge's carriers at 300 K", "program": "The DFT code and BoltzTraP2 26.3.1", "known_error": "We have no test on magnets, whose masses depend strongly on the functional."}, "notes": ["A carrier's mass is the harmonic mean over directions.", "The distance to the next band is the least at one k-point, among the states within 0.1 eV of the edge.", "The masses are averaged over magnetic domains.", "The moments are held in their order, which a real crystal may have lost at 300 K. Another order, even of nearly the same energy, can halve or double a heavy mass.", "The remaining notes are on the crystal's structure and ground state.", "With spin–orbit coupling a gap in r²SCAN is usually too narrow, so it needn't be nearer the real one than the gap without.", "r²SCAN can choose the wrong magnetic order, or give one to a crystal that really has none."], "caution": "Some of these results are doubtful; see the notes after them.", "structure": {"cell": {"a": 4.551, "c": 7.237}, "sites": [["Li", "1a", 0, 0, 0], ["Li", "2d", "1/3", "2/3", 0.1466], ["Gd", "1b", 0, 0, 0.5], ["Sb", "2d", "1/3", "2/3", 0.7503]], "relaxed_in": "r²SCAN", "starting_structure": "a calculated one, made by putting other elements into a structure from the Materials Project or the Crystallography Open Database and relaxing it with the learned potential PET-OMat"}, "values": {"electron_mass_mₑ": 0.35, "electron_masses_by_direction_mₑ": {"in the ab plane": 0.31, "along c": 0.49}, "electron_density_of_states_mass_mₑ": 0.65, "effective_density_of_conduction_states_at_300_K_per_cm3": 1.3e+19, "distance_to_the_next_conduction_band_of_its_spin_eV": 0.01, "hole_mass_mₑ": 0.33, "hole_masses_by_direction_mₑ": {"in the ab plane": 1.1, "along c": 0.14}, "hole_density_of_states_mass_mₑ": 0.58, "effective_density_of_valence_states_at_300_K_per_cm3": 1.1e+19, "distance_to_the_next_valence_band_of_its_spin_eV": 0.18}, "ground_state": {"method": "r²SCAN", "program": "dft", "energy_above_hull_meV_per_atom": 0, "magnetic_order": "antiferromagnetic"}, "notes_on_the_results": {"notes": ["Spin–orbit coupling, which is left out, takes much of r²SCAN's gap, so the real masses may be far from these, and even several times lighter.", "The magnetic cell is twice as large as the crystal's primitive cell. That folds the bands, so the next band can be the same one, brought from another wavevector.", "The remaining notes are on the crystal's structure and ground state.", "In r²SCAN, a gap as narrow as this crystal's is often half the real one, or less."]}, "run_times": {"this_property": ["r²SCAN single point with band energies, 6 runs (12 atoms, 486 k-points, spin-polarised): from 16 s (bands at 70 k-points) to 34 s (bands at 320 k-points) on 16 vCPUs (AMD EPYC), summing to 2.5 min.", "BoltzTraP2, band interpolation and Boltzmann transport (12 atoms, 10 bands, 652 irreducible k-points): 37 s on 4 vCPUs (AMD EPYC).", "Together these used 43 vCPU-minutes."]}}